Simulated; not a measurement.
{"formula": "Sc7BBr12", "space_group": "R-3", "property": "relaxed structure and formation energy", "method": {"name": "r²SCAN+rVV10", "program": "dft", "known_error": "On compounds with a large volume per atom in our tests, it missed measured formation enthalpies by 0.06 eV per atom and volumes by 1.7% on average. Its competing phases and elements may have used any of our builds. Put on one zero, their energies agreed within 0.13 meV per atom in nine of ten, but about one magnetic run in fifty ended in another state."}, "notes": ["A learned potential took the relaxation's first steps, and DFT finished it. No distortion of lower symmetry was looked for, except any that an order of spins or orbitals brings, so the crystal may be unstable against one.", "The hull is built from a list of measured and predicted phases of these elements, in the same method. Most of those were relaxed by a learned potential and then loosely by DFT, which in a few left the potential's cell as it was.", "In our tests the cohesive energies of 22 transition metals missed by 0.4 eV per atom on average, and a compound carries its elements' errors in proportion.", "A label such as Sc1 counts that element's sites, in the structure's order.", "Our list of phases has no other structure of this formula, so none was compared.", "Its gap is called direct or indirect in the zone of the magnetic cell, which is twice as large as the crystal's primitive cell and folds its bands.", "Without a U, the gap in r²SCAN+rVV10 of a compound with moments on an open d shell can be several times too narrow.", "r²SCAN+rVV10 can choose the wrong magnetic order, or give one to a crystal that really has none."], "structure": {"cell": {"a": 13.68, "c": 9.289}, "sites": [["Sc", "3a", 0, 0, 0], ["Sc", "18f", 0.044, 0.1572, 0.3558], ["B", "3b", 0, 0, 0.5], ["Br", "18f", 0.0229, 0.5867, 0.1628], ["Br", "18f", 0.052, 0.1824, 0.8352]], "relaxed_in": "r²SCAN+rVV10", "before_relaxation": {"source": "a guess, made by putting other elements into another crystal's structure, and relaxing or resizing it with learned potentials", "space_group": "R-3", "cell": {"a": 13.812, "c": 9.312}, "sites": [["Sc", "3a", 0, 0, 0], ["Sc", "18f", 0.0433, 0.1567, 0.3577], ["B", "3b", 0, 0, 0.5], ["Br", "18f", 0.0234, 0.5867, 0.1623], ["Br", "18f", 0.0508, 0.179, 0.8362]]}}, "values": {"formation_energy_eV_per_atom": -1.743, "energy_above_hull_meV_per_atom": 0, "cohesive_energy_eV_per_atom": 4.42, "band_gap_eV": 0.11, "gap_is_direct": false, "least_direct_gap_eV": 0.25, "density_g_per_cm3": 4.25, "volume_Å3_per_atom": 25.09, "magnetic_order": "antiferromagnetic", "kind_of_order_is_decided_in_this_method": true, "net_moment_μB_per_formula_unit": 0.0, "dimensions_of_bonding": 3, "is_polar": false, "nearest_neighbours_Å": {"Sc–B": 2.34, "Sc–Br": 2.69}, "neighbours": {"Sc1": "6 Br at 2.70 Å [ScBr₆ octahedron]", "Sc2": "1 B at 2.34 Å, 5 Br at 2.69 to 2.97 Å and 4 Sc (2 at 3.30 and 2 at 3.33 Å) [ScBBr₅ octahedron, uneven bonds, angles 81 to 98°]", "B": "6 Sc at 2.34 Å", "Br1": "3 Sc (1 at 2.69, 1 at 2.73 and 1 at 2.97 Å)", "Br2": "3 Sc (1 at 2.70, 1 at 2.73 and 1 at 2.75 Å)"}, "lowest_mixture_of_other_formulas": [{"formula": "Sc10B2Br15", "space_group": "P-1", "share_of_atoms": 0.675, "formation_energy_eV_per_atom": -1.67, "structure_is_by_analogy": true}, {"formula": "ScBr2", "space_group": "R3m", "share_of_atoms": 0.225, "formation_energy_eV_per_atom": -1.782, "structure_is_from": "Alexandria"}, {"formula": "ScBr3", "space_group": "R-3", "share_of_atoms": 0.1, "formation_energy_eV_per_atom": -1.954, "structure_is_by_analogy": true}], "energy_above_that_mixture_meV_per_atom": -20}, "notes_on_the_results": {"notes": ["Through its 6 Br, Sc1 shares edges with 6 Sc. Through its 5 Br, Sc2 shares edges with 2 Sc, and corners with 6 Sc (Sc–Br–Sc 75 to 173°). That count leaves out B.", "The formation energy is relative to hcp Sc (ferromagnetic in r²SCAN+rVV10, unlike the real metal; the moments lower that metal by about 40 meV per Sc atom), α-rhombohedral B and solid Br₂.", "The relaxed crystal is itself among the listed phases, one built by analogy with a form of Sc₇BCl₁₂."]}, "run_times": {"relaxation_and_ground_state": ["The learned potential PET-MAD, first guess at the structure, which DFT may not use (20 atoms): 8 s on 4 vCPUs (AMD EPYC).", "r²SCAN+rVV10 single point, 23 runs: from 7 s (20 atoms, 54 k-points, light settings) to 73 s (20 atoms, 54 k-points, spin-polarised, light settings) on 16 vCPUs (AMD EPYC), summing to 8.6 min.", "r²SCAN+rVV10 relaxation, 2 runs (20 atoms, spin-polarised): 15 s (100 k-points, 2 steps) and 19 s (54 k-points, 6 steps) on 16 vCPUs (AMD EPYC).", "r²SCAN+rVV10 single point with band energies, 3 runs (40 atoms, 108 k-points, spin-polarised): from 99 s (bands at 15 k-points) to 2.6 min (bands at 74 k-points) on 16 vCPUs (AMD EPYC), summing to 6.9 min.", "Together these used 4.3 vCPU-hours."]}}